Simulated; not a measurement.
{"formula": "TeO2", "space_group": "P4_12_12", "property": "the electronic and static permittivities, Born charges and optical vibrations at Γ", "method": {"name": "the dielectric response, starting from the crystal as relaxed in LDA", "program": "our DFT code", "run_in": "LDA", "as_run": ["Our DFT code calculated the response to a field and the vibrations at Γ by perturbation theory in LDA, for the relaxed crystal."], "by_quantity": ["birefringence: LDA, of the electrons alone, at long wavelengths; in size", "refractive index: LDA, of the electrons alone, at long wavelengths"], "in_general": "Perturbation theory gives the electronic permittivity and, except in most magnets, the Born charges. Where it can't take the ground state's functional, another stands in. Harmonic vibrations give the ions' part. Against measurements, r²SCAN's electronic permittivity was typically 5% off (HSE06's 2%), at worst 31% high or 66% low, and the top frequency 3%. Across 120 crystals, r²SCAN's static permittivity was typically 4% off below 20, and 21% above. Our DFT code gives the electrons' response and force constants. A repeat uses VASP. Our own scripts take slopes where runs give only forces or Berry phases, impose symmetry and sum rules, find the modes, and apply Gonze and Lee's formulas."}, "notes": ["Our DFT code calculated the response to a field and the vibrations at Γ by perturbation theory in LDA, for the relaxed crystal."], "structure": {"cell": {"a": 4.743, "c": 7.374}, "sites": [["Te", "4a", 0.013, 0.013, 0], ["O", "8b", 0.1396, 0.2483, 0.1935]], "relaxed_in": "LDA", "starting_structure": "a measured one from the Crystallography Open Database"}, "values": {"electronic_permittivity": 6.17, "static_permittivity": 27.0, "refractive_index": 2.484, "birefringence": 0.177, "lowest_optical_vibration_at_Γ_in_cm⁻¹": 65, "highest_vibration_at_Γ_without_the_longitudinal_shift_in_cm⁻¹": 728, "highest_vibration_at_Γ_with_the_longitudinal_shift_in_cm⁻¹": 763}, "notes_on_the_results": {"notes": ["Electronic permittivity ε∞, with the ions held: 5.87 in the plane of a and b and 6.77 along c, with a mean of 6.17. Well below the gap and above the vibrations, the mean gives a refractive index of 2.484, and the birefringence is 0.177, with the higher index for a field along c.", "Born charges in e, as means over directions: Te +5.30 (principal values +3.47, +5.52 and +6.92), O −2.65 (principal values −4.64, −2.14 and −1.17).", "Static permittivity, with the ions free and the cell held: 26.5 in the plane of a and b and 27.9 along c, with a mean of 27.0. Of the 20.8 that the ions add to the mean, 6.20 comes from the vibration at 177 cm⁻¹ (kinetic energy 58% Te and 42% O), 3.56 from that at 285 cm⁻¹ (78% O and 22% Te) and 3.10 from that at 97 cm⁻¹ (77% Te and 23% O). The polar vibrations' mean frequency, weighted by what each adds and taken over inverse squares, is 174 cm⁻¹.", "Optical vibrations at Γ, without the longitudinal shift, run from 65 to 728 cm⁻¹, and number 33. The lowest one's kinetic energy is 52% O and 48% Te, and the highest one's 95% O. With the field that a long polar wave brings, the highest frequency in any direction is 763 cm⁻¹."]}, "run_times": {"this_calculation": ["Our DFT code, LDA DFPT Γ-point phonons, permittivity and Born charges with their ground state (12 atoms, 75 k-points, 144-point k-mesh for the field's response in a reduced basis): 96 s on 4 vCPUs (AMD EPYC)."]}}